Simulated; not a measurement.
{"formula": "RbUI6", "space_group": "C2/m", "property": "band gap", "method": {"name": "HSE06, without phonons or spin–orbit coupling", "program": "dft", "known_error": "We have no test on such magnets, and in our tests on four magnetic dioxides of actinides HSE06 missed the measured gap by 0.3 eV on average."}, "notes": ["Whether the gap is direct is judged in the zone of the magnetic cell, which is twice as large as the crystal's primitive cell and folds its bands.", "Spin–orbit coupling, which is left out, splits a partly filled f shell, and may change this gap markedly.", "The remaining notes are on the crystal's structure and ground state.", "A partly filled 5f shell has several states in r²SCAN, and a calculation can end in one that is up to 0.1 eV per atom above the lowest, with another gap and another ranking of the magnetic orders.", "The ground state's moments on uranium are the spins alone, without the orbital moments that spin–orbit coupling brings. The real moments on uranium, and their order, may be quite different, or they may vanish.", "r²SCAN puts the filled 5f levels of uranium too high and the empty ones too low, so the real gap may be much wider than r²SCAN's, as it was by 1.5 to 2 eV in our tests of three dioxides.", "r²SCAN+rVV10 can choose the wrong magnetic order, or give one to a crystal that really has none."], "caution": "The crystal's structure or ground state is in some doubt; see the notes after the results.", "structure": {"cell": {"a": 9.062, "b": 11.68, "c": 7.209, "beta": 104.55}, "sites": [["Rb", "2a", 0, 0, 0], ["U", "2d", 0, 0.5, 0.5], ["I", "4i", 0.2165, 0, 0.6206], ["I", "8j", 0.1208, 0.3234, 0.7834]], "relaxed_in": "r²SCAN+rVV10", "starting_structure": "a calculated one from the Alexandria database"}, "values": {"band_gap_eV": 1.52, "gap_type": "indirect", "least_direct_gap_eV": 1.61, "band_gap_with_spin_orbit_eV": null}, "ground_state": {"method": "r²SCAN+rVV10", "program": "dft", "energy_above_hull_meV_per_atom": 14, "band_gap_eV": 0.91, "band_gap_with_spin_orbit_eV": 0.91, "magnetic_order": "antiferromagnetic"}, "notes_on_the_results": {"notes": ["HSE06 with spin–orbit coupling isn't set up here for magnets. The change that the coupling makes in r²SCAN+rVV10 would leave a gap of 1.52 eV, but what it does to this partly filled shell there needn't hold in HSE06.", "The remaining notes are on the crystal's structure and ground state.", "The crystal's strongest bonds, judged by their lengths, formed layers before its relaxation, and now form a three-dimensional network."]}, "run_times": {"this_property": ["HSE06 single point with band energies, 2 runs (16 atoms, 12 k-points, bands at 6 k-points, spin-polarised): 11 to 13 min each on 32 vCPUs (Intel Xeon).", "PBEsol+U single point, 2 runs (16 atoms, 4 k-points, spin-polarised): 27 to 86 s each on 4 vCPUs (Intel Xeon).", "PBEsol+U search for the lowest filling of the orbitals (16 atoms, 4 k-points, spin-polarised, light settings): 2.9 min on 4 vCPUs (Intel Xeon).", "Together these used 14 vCPU-hours."]}}